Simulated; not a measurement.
{"formula": "CsNaTiF6", "space_group": "Pbcm", "property": "relaxed structure and formation energy", "method": {"name": "r²SCAN", "program": "dft", "known_error": "On oxides and halides in our tests, it missed measured formation enthalpies by 0.07 eV per atom and volumes by 1% on average. Its competing phases and elements may have used any of our builds. Put on one zero, their energies agreed within 0.13 meV per atom in nine of ten, but about one magnetic run in fifty ended in another state."}, "notes": ["A learned potential took the relaxation's first steps, and DFT finished it. No distortion of lower symmetry was looked for, except any that an order of spins or orbitals brings, so the crystal may be unstable against one.", "The hull is built from a list of measured and predicted phases of these elements, in the same method. Most of those were relaxed by a learned potential and then loosely by DFT, which in a few left the potential's cell as it was.", "In our tests the cohesive energies of 22 transition metals missed by 0.4 eV per atom on average, and a compound carries its elements' errors in proportion.", "A label such as F1 counts that element's sites, in the structure's order.", "The formation energy is relative to bcc Cs, bcc Na, ω-Ti (lower in r²SCAN than its usual form) and F₂ molecules.", "The gap of a halide in r²SCAN is typically 25 to 35% too narrow, by our tests."], "structure": {"cell": {"a": 6.591, "b": 10.915, "c": 8.315}, "sites": [["Cs", "4c", 0.1675, 0.25, 0], ["Na", "4d", 0.2964, 0.5697, 0.25], ["Ti", "4d", 0.273, 0.9233, 0.25], ["F", "4d", -0.002, 0.4751, 0.25], ["F", "4d", 0.182, 0.7606, 0.25], ["F", "4d", 0.3601, 0.0882, 0.25], ["F", "4d", 0.4522, 0.3771, 0.25], ["F", "8e", 0.2697, 0.5751, 0.5258]], "relaxed_in": "r²SCAN", "before_relaxation": {"source": "a calculated one from the Materials Cloud three-dimensional crystals database, as copied in the data set Massive Atomic Diversity", "space_group": "Pbcm", "cell": {"a": 6.554, "b": 11.07, "c": 8.342}, "sites": [["Cs", "4c", 0.171, 0.25, 0], ["Na", "4d", 0.3025, 0.5691, 0.25], ["Ti", "4d", 0.2644, 0.9188, 0.25], ["F", "4d", 0.0102, 0.4641, 0.25], ["F", "4d", 0.1771, 0.7574, 0.25], ["F", "4d", 0.3452, 0.0832, 0.25], ["F", "4d", 0.4582, 0.3749, 0.25], ["F", "8e", 0.2638, 0.5794, 0.5269]]}}, "values": {"formation_energy_eV_per_atom": -3.512, "energy_above_hull_meV_per_atom": 0, "cohesive_energy_eV_per_atom": 4.81, "band_gap_eV": 5.39, "gap_is_direct": false, "least_direct_gap_eV": 5.4, "density_g_per_cm3": 3.53, "volume_Å3_per_atom": 16.62, "magnetic_order": "none", "dimensions_of_bonding": 3, "is_polar": false, "nearest_neighbours_Å": {"Ti–F": 1.86, "Na–F": 2.22, "Cs–F": 3.01}, "neighbours": {"Cs": "12 F at 3.01 to 3.62 Å [2 more F at 3.81 Å]", "Na": "6 F at 2.22 to 2.34 Å [NaF₆ octahedron, angles 69 to 105°]", "Ti": "6 F at 1.86 to 1.89 Å [TiF₆ octahedron]", "F1, F2 and F4": "1 Ti at 1.87 to 1.88 Å, 1 Na at 2.22 to 2.34 Å and 2 Cs at 3.10 to 3.41 Å", "F3": "1 Ti at 1.89 Å, 1 Na at 2.27 Å and 2 Cs at 3.01 Å", "F5": "1 Ti at 1.86 Å, 1 Na at 2.30 Å and 2 Cs at 3.46 and 3.62 Å"}, "shortest_distances_of_other_pairs_Å": {"Na–Ti": 3.26}, "lowest_mixture_of_other_formulas": [{"formula": "Cs2TiF6", "space_group": "P-3m1", "share_of_atoms": 0.5, "formation_energy_eV_per_atom": -3.55}, {"formula": "Na2TiF6", "space_group": "P321", "share_of_atoms": 0.5, "formation_energy_eV_per_atom": -3.466, "structure_is_from": "the Materials Project"}], "energy_above_that_mixture_meV_per_atom": -4}, "notes_on_the_results": {"notes": ["Through its 6 F, Na shares an edge with 1 Ti, and corners with 4 Ti. Through its 6 F, Ti shares an edge with 1 Na, and corners with 4 Na. That count leaves out Cs.", "Another structure of this formula, one built by analogy with a form of CsNaSnF₆, in space group Pbcn, lies 1 meV per atom below the crystal, which counts as a tie, and its volume is about 2% smaller.", "No moments survive from a start with parallel spins.", "The band gap is indirect, from the zone-boundary point k = (0.5, 0, 0) to Γ. The least direct gap lies at the zone-boundary point k = (0.5, 0, 0). Here k is in the reciprocal axes of the conventional cell."]}, "run_times": {"relaxation_and_ground_state": ["The learned potential PET-MAD, first guess at the structure, which DFT may not use (36 atoms): 18 s on 4 vCPUs (AMD EPYC).", "r²SCAN single point, 2 runs (36 atoms): 15 s (72 k-points) and 16 s (24 k-points, spin-polarised) on 16 vCPUs (AMD EPYC).", "r²SCAN relaxation (36 atoms, 24 k-points, 5 steps): 14 s on 16 vCPUs (AMD EPYC).", "r²SCAN single point with band energies, 2 runs (36 atoms, 24 k-points): 14 s (bands at 16 k-points) and 21 s (bands at 54 k-points) on 16 vCPUs (AMD EPYC).", "Together these used 23 vCPU-minutes."]}}